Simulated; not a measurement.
{"formula": "TlBO2", "space_group": "P4_1", "property": "band gap under pressure", "method": {"name": "r²SCAN, from cells of slightly less and more volume with the shape and atoms relaxed, at 0 K", "program": "dft", "known_error": "In our tests of r²SCAN on nine mostly stiff crystals without moments, the gap's dE/d ln V was on average 1.0 eV from the measured one and its dE/dP 7 meV per GPa, though a soft crystal's error per GPa can be many times that."}, "notes": ["The slopes leave out spin–orbit coupling, which can change them.", "The remaining notes are on the crystal's structure and ground state.", "The gap in r²SCAN is typically 20 to 30% too narrow, by our tests.", "With spin–orbit coupling a gap in r²SCAN is usually too narrow, so it needn't be nearer the real one than the gap without."], "caution": "Some of these results are doubtful; see the notes after them.", "values": {"gap_slope_with_pressure_meV_per_GPa": -35.5, "gap_slope_with_log_volume_eV": 0.67, "least_direct_gap_slope_with_log_volume_eV": 0.67, "hydrostatic_bulk_modulus_GPa": 18.8}, "structure": {"cell": {"a": 7.423, "c": 9.381}, "sites": [["Tl", "4a", 0.0253, 0.2624, 0], ["Tl", "4a", 0.2664, 0.732, 0.1598], ["B", "4a", 0.1376, 0.5386, 0.7349], ["B", "4a", 0.406, 0.4532, 0.8847], ["O", "4a", 0.0411, 0.4504, 0.2134], ["O", "4a", 0.212, 0.499, 0.8666], ["O", "4a", 0.2545, 0.5736, 0.622], ["O", "4a", 0.4614, 0.5149, 0.025]], "relaxed_in": "r²SCAN", "starting_structure": "a measured one from the Crystallography Open Database"}, "ground_state": {"method": "r²SCAN", "program": "dft", "energy_above_hull_meV_per_atom": 0, "band_gap_eV": 3.18, "band_gap_with_spin_orbit_eV": 3.05, "magnetic_order": "none"}, "notes_on_the_results": {"notes": ["With 2% less and more volume (steps of 0.02 in ln V), and the shape and atoms relaxed, the pressure changes by +0.40 and −0.35 GPa, which is a bulk modulus of 18.8 GPa. Each 1% of volume changes a by 0.47% and c by 0.06%.", "The r²SCAN gap changes by −15 meV when squeezed and by +12 meV when stretched, so dE/d ln V is 0.67 eV and dE/dP is −35.5 meV per GPa.", "The gap stays direct, so the least direct gap has nearly the same slope.", "A slope of under 1 eV in the volume is within the method's error, so even its sign is unsure."]}, "run_times": {"this_property": ["r²SCAN relaxation in a fixed cell, 5 runs (32 atoms, 72 k-points): from 18 s (1 step) to 43 s (7 steps) on 16 vCPUs (AMD EPYC), summing to 2.5 min.", "r²SCAN single point with band energies, 3 runs (32 atoms, 3×3×3 k-mesh, bands at 22 k-points): 11 to 13 s each on 16 vCPUs (AMD EPYC), summing to 36 s.", "Together these used 49 vCPU-minutes."]}}